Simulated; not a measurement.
{"formula": "NbI5", "space_group": "P-1", "property": "an insulator's gap by self-consistent GW, with excitons in the screening", "method": {"name": "QSGW with the vertex, starting from the crystal as relaxed in r²SCAN+rVV10", "program": "VASP 6.6.1; our DFT code", "as_run": ["QSGW with the vertex, by VASP on top of our DFT code's G₀W₀, on the structure that r²SCAN+rVV10 relaxed in our DFT code, without spin–orbit coupling or phonons. Starting from HSE06, the levels and orbitals are iterated in both G and the screening, first plainly and then with the attraction between electrons and holes in the screening."], "by_quantity": ["band gap, least direct gap: QSGW with the vertex"], "in_general": "Quasiparticle self-consistent GW, with a vertex that adds the attraction between electrons and holes to its screening, and so removes most of plain QSGW's excess. A like method missed measured gaps by 0.3 eV on average over 101 crystals (Großmann and colleagues, 2025). Spin–orbit coupling and phonons, which both narrow gaps, are left out. Our DFT code calculates the first step and VASP the further cycles. Our own scripts extrapolate the first step in plane waves and k-points, add the cycles' change, corrected for their coarse mesh, and interpolate onto denser bands."}, "notes": ["QSGW with the vertex, by VASP on top of our DFT code's G₀W₀, on the structure that r²SCAN+rVV10 relaxed in our DFT code, without spin–orbit coupling or phonons. Starting from HSE06, the levels and orbitals are iterated in both G and the screening, first plainly and then with the attraction between electrons and holes in the screening.", "The attraction between electrons and holes makes the electrons screen more strongly, and that is what narrows the gap."], "structure": {"cell": {"a": 7.031, "b": 7.623, "c": 10.353, "alpha": 108.98, "beta": 90.95, "gamma": 116.28}, "sites": [["Nb", "2i", 0.1069, 0.2231, 0.2236], ["I", "2i", 0.0759, 0.8129, 0.558], ["I", "2i", 0.1272, 0.6113, 0.85], ["I", "2i", 0.2479, 0.1897, 0.9542], ["I", "2i", 0.3167, 0.0052, 0.2507], ["I", "2i", 0.4606, 0.592, 0.3369]], "relaxed_in": "r²SCAN+rVV10", "starting_structure": "a measured one from the Crystallography Open Database"}, "values": {"band_gap_by_QSGW_with_the_vertex_in_eV": 1.49, "least_direct_gap_by_QSGW_with_the_vertex_in_eV": 1.61}, "notes_on_the_results": {"notes": ["Band gap by QSGW with the vertex: 1.49 eV, indirect, from Γ to a point near k = (0.33, 0.14, −0.34). The least direct gap is 1.61 eV, at Γ. Here k is in the reciprocal axes of the conventional cell.", "Between the two edge states HSE06 gives a gap of 1.30 eV, one step of GW from it gives 1.66, QSGW gives 1.66 and QSGW with the vertex gives 1.49.", "Spin–orbit coupling narrows r²SCAN's gap by 0.28 eV, which isn't included."], "on_the_method": {"caveats": ["The vertex's step is from 4 k-points, with 40 filled bands and 62 empty ones. The numerical error is about ±0.22 eV, its largest part from the wide broadening with which the cycles were run."], "uncertainty_of_the_calculation": {"band gap": "0.22 eV"}}}, "run_times": {"this_calculation": ["Our DFT code, G₀W₀@HSE06 quasiparticle energies with their ground state (12 atoms, 4 k-points, 1,147 bands, 100 eV screening cutoff): 77 s on 4 vCPUs (AMD EPYC).", "Our DFT code, G₀W₀@HSE06 quasiparticle energies with their ground state (12 atoms, 12 k-points, 1,147 bands, 100 eV screening cutoff): 87 s on 60 vCPUs (AMD EPYC).", "Our DFT code, G₀W₀@r²SCAN quasiparticle energies with their ground state, 2 runs (12 atoms, 2 k-points): 22 s (1,147 bands, 100 eV screening cutoff) and 36 s (1,227 bands, 105 eV screening cutoff) on 4 vCPUs (AMD EPYC).", "Our DFT code, G₀W₀@r²SCAN quasiparticle energies with their ground state (12 atoms, 2 k-points, 2,322 bands, 165 eV screening cutoff): 32 s on 16 vCPUs (AMD EPYC).", "Our DFT code, G₀W₀@r²SCAN quasiparticle energies with their ground state (12 atoms, 2 k-points, 4,496 bands, 260 eV screening cutoff): 2.4 min on 60 vCPUs (AMD EPYC).", "Our DFT code, r²SCAN+rVV10 single point with band energies (12 atoms, 60 k-points, bands at 6 k-points): 8 s on 16 vCPUs (AMD EPYC).", "Our DFT code, r²SCAN single point (12 atoms, 24 k-points): 13 s on 4 vCPUs (AMD EPYC).", "Our DFT code, r²SCAN single point (12 atoms, 90 k-points): 9 s on 16 vCPUs (AMD EPYC).", "Our DFT code, r²SCAN single point with band energies, 4 runs (12 atoms, 60 k-points): from 9 s (bands at 15 k-points) to 19 s (bands at 190 k-points) on 16 vCPUs (AMD EPYC), summing to 49 s.", "Our DFT code, r²SCAN+SOC single point with band energies (12 atoms, 48 k-points, with a search for the band edges over many further k-points): 31 s on 16 vCPUs (AMD EPYC)."]}}